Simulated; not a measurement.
{"formula": "CsCuZn2Cl6", "space_group": "C2/c", "property": "relaxed structure and formation energy", "method": {"name": "r²SCAN+rVV10", "program": "dft"}, "notes": ["A learned potential took the relaxation's first steps, and DFT finished it. No distortion of lower symmetry was looked for, except any that an order of spins or orbitals brings, so the crystal may be unstable against one.", "The hull is built from a list of measured and predicted phases of these elements, in the same method. Most of those were relaxed by a learned potential and then loosely by DFT, which in a few left the potential's cell as it was.", "In our tests the cohesive energies of 22 transition metals missed by 0.4 eV per atom on average, and a compound carries its elements' errors in proportion.", "A label such as Cl1 counts that element's sites, in the structure's order.", "The formation energy is relative to bcc Cs, fcc Cu, hcp Zn and Cl₂ molecules.", "Our list of phases has no other structure of this formula, so none was compared.", "r²SCAN binds monovalent Cu in halides too weakly against divalent Cu and the metal, by 0.3 to 0.5 eV for each Cu atom in our tests against measurement. So it makes the real CuCl, CuBr and CuI unstable, and halides with less Cu too stable.", "r²SCAN+rVV10 puts Cu's and Ag's filled d levels too high, so such a compound's gap is typically 1 to 2 eV too narrow, and can close."], "structure": {"cell": {"a": 12.716, "b": 15.262, "c": 6.036, "beta": 96.26}, "sites": [["Cs", "4e", 0, 0.1189, 0.25], ["Cu", "4e", 0, 0.6577, 0.25], ["Zn", "8f", 0.1896, 0.4269, 0.1969], ["Cl", "8f", 0.1109, 0.3068, 0.036], ["Cl", "8f", 0.1371, 0.0831, 0.7769], ["Cl", "8f", 0.1287, 0.4408, 0.5459]], "relaxed_in": "r²SCAN+rVV10", "before_relaxation": {"source": "a calculated one from the Alexandria database", "space_group": "C2/c", "cell": {"a": 13.296, "b": 15.833, "c": 6.295, "beta": 99.07}, "sites": [["Cs", "4e", 0, 0.1208, 0.25], ["Cu", "4e", 0, 0.6663, 0.25], ["Zn", "8f", 0.196, 0.4325, 0.178], ["Cl", "8f", 0.115, 0.3124, 0.0239], ["Cl", "8f", 0.1355, 0.0812, 0.7849], ["Cl", "8f", 0.1359, 0.4431, 0.5078]]}}, "values": {"formation_energy_eV_per_atom": -1.433, "energy_above_hull_meV_per_atom": 57, "cohesive_energy_eV_per_atom": 3.05, "band_gap_eV": 2.72, "gap_is_direct": false, "least_direct_gap_eV": 2.74, "density_g_per_cm3": 3.08, "volume_Å3_per_atom": 29.11, "magnetic_order": "none", "dimensions_of_bonding": 3, "is_polar": false, "nearest_neighbours_Å": {"Cu–Cl": 2.17, "Zn–Cl": 2.2, "Cs–Cl": 3.5}, "neighbours": {"Cs": "8 Cl (4 at 3.50, 2 at 3.54 and 2 at 3.55 Å)", "Cu": "4 Cl (2 at 2.17 and 2 at 2.63 Å, the nearest two 151° apart) [CuCl₄, with angles of 98, 99, 110 and 151°]", "Zn": "4 Cl at 2.20 to 2.33 Å [ZnCl₄ tetrahedron, angles 98 to 115°]", "Cl1": "1 Cu at 2.17 Å, 1 Zn at 2.26 Å (Cu–Cl–Zn 111°) and 1 Cs at 3.50 Å", "Cl2": "1 Zn at 2.20 Å and 3 Cs (1 at 3.50, 1 at 3.54 and 1 at 3.55 Å)", "Cl3": "2 Zn at 2.31 and 2.33 Å (108° apart) and 1 Cu at 2.63 Å"}, "shortest_distances_of_other_pairs_Å": {"Cu–Zn": 3.65, "Zn–Zn": 3.75}, "lowest_mixture_of_other_formulas": [{"formula": "CsZn2Cl5", "space_group": "P31m", "share_of_atoms": 0.8, "formation_energy_eV_per_atom": -1.703, "structure_is_from": "our own calculations"}, {"formula": "Cu3Cl4", "space_group": "I-42m", "share_of_atoms": 0.175, "formation_energy_eV_per_atom": -0.725, "structure_is_from": "OQMD"}, {"formula": "Cu", "share_of_atoms": 0.025}], "energy_above_that_mixture_meV_per_atom": 57}, "notes_on_the_results": {"notes": ["Through its 4 Cl, Cu shares corners with 6 Zn. Through its 4 Cl, Zn shares corners with 3 Cu and 2 Zn (Zn–Cl–Zn 108°). That count leaves out Cs.", "No moments survive from a start with parallel spins.", "The band gap is indirect, from the zone-boundary point k = (0, 1, 0) to Γ. The least direct gap lies at Γ. Here k is in the reciprocal axes of the conventional cell."], "on_the_method": {"known_error": "On compounds with a large volume per atom in our tests, it missed measured formation enthalpies by 0.06 eV per atom and volumes by 1.7% on average. Its competing phases and elements may have used any of our builds. Put on one zero, their energies agreed within 0.13 meV per atom in nine of ten, but about one magnetic run in fifty ended in another state."}}, "run_times": {"relaxation_and_ground_state": ["The learned potential PET-MAD, first guess at the structure, which DFT may not use (20 atoms): 13 s on 4 vCPUs (Intel Xeon).", "r²SCAN+rVV10 single point, 2 runs (20 atoms): 16 s (16 k-points, spin-polarised) and 24 s (72 k-points) on 16 vCPUs (Intel Xeon).", "r²SCAN+rVV10 relaxation (20 atoms, 16 k-points, 7 steps): 27 s on 16 vCPUs (Intel Xeon).", "r²SCAN+rVV10 single point with band energies, 2 runs (20 atoms, 16 k-points): 12 s (bands at 18 k-points) and 28 s (bands at 67 k-points) on 16 vCPUs (Intel Xeon).", "Together these used 29 vCPU-minutes."]}}